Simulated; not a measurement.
{"formula": "Zr4Co3Rh", "space_group": "Pm", "property": "electric field gradients and quadrupole couplings", "method": {"name": "r²SCAN", "program": "dft", "known_error": "In our tests on 74 crystals, none a known magnet or with a U, 83 quadrupole couplings lay typically 10% from the measured ones, but small ones can be far off, and in four salts with nearly degenerate d orbitals Fe's Mössbauer splittings were mostly 1.6 to 3 times too large."}, "notes": ["The gradients are for atoms at rest. Vzz is the tensor's principal value of largest size. A coupling is the size of eQVzz/h, for the isotope's tabulated quadrupole moment Q (Stone, IAEA, INDC(NDS)-0833, 2021). A site's number counts its element's sites in the structure's order.", "The gradients are those of the magnetic state, whose order, uneven filling of the orbitals or slight distortion can give a site a gradient or an asymmetry that the structure's symmetry forbids. Where it makes a site's atoms differ, the largest is given. An NQR line leaves out the hyperfine field of that order, which would split it.", "The remaining notes are on the crystal's structure and ground state.", "r²SCAN puts the magnetic metals Cr, Fe and Co too low in energy beside many of their compounds, so one that has been made can seem unstable, most of all where that element is among its competing phases.", "r²SCAN can give a metal moments that are too large, or that the real one lacks, and can choose the wrong order."], "caution": "Some of these results are doubtful; see the notes after them.", "values": {"sites": {"Zr1": {"Vzz_1e21_V_per_m2": 6.39, "asymmetry": 0.15, "isotope": "91Zr", "quadrupole_coupling_size_MHz": 27.2, "highest_NQR_line_MHz": 8.12}, "Zr2": {"Vzz_1e21_V_per_m2": 5.01, "asymmetry": 0.03, "isotope": "91Zr", "quadrupole_coupling_size_MHz": 21.3, "highest_NQR_line_MHz": 6.39}, "Zr3": {"Vzz_1e21_V_per_m2": 4.57, "asymmetry": 0.29, "isotope": "91Zr", "quadrupole_coupling_size_MHz": 19.4, "highest_NQR_line_MHz": 5.74}, "Zr4": {"Vzz_1e21_V_per_m2": 6.67, "asymmetry": 0.11, "isotope": "91Zr", "quadrupole_coupling_size_MHz": 28.4, "highest_NQR_line_MHz": 8.5}, "Co1": {"Vzz_1e21_V_per_m2": 3.01, "asymmetry": 0.8, "Vzz_axis": "at 87° to its shortest bond (to Zr)", "isotope": "59Co", "quadrupole_coupling_size_MHz": 30.6, "highest_NQR_line_MHz": 6.11}, "Co2": {"Vzz_1e21_V_per_m2": 2.26, "asymmetry": 0.76, "Vzz_axis": "at 87° to its shortest bond (to Zr)", "isotope": "59Co", "quadrupole_coupling_size_MHz": 23.0, "highest_NQR_line_MHz": 4.62}, "Co3": {"Vzz_1e21_V_per_m2": 3.48, "asymmetry": 0.67, "Vzz_axis": "at 87° to its shortest bond (to Zr)", "isotope": "59Co", "quadrupole_coupling_size_MHz": 35.4, "highest_NQR_line_MHz": 7.22}, "Rh": {"Vzz_1e21_V_per_m2": -5.9, "asymmetry": 0.93}}}, "structure": {"cell": {"a": 5.133, "b": 4.313, "c": 6.047, "beta": 90.83}, "sites": [["Zr", "1a", 0, 0, 0], ["Zr", "1a", 0.2354, 0, 0.5149], ["Zr", "1b", 0.507, 0.5, 0.1501], ["Zr", "1b", 0.7204, 0.5, 0.6593], ["Co", "1a", 0.5223, 0, 0.8788], ["Co", "1a", 0.7, 0, 0.3801], ["Co", "1b", 0.2045, 0.5, 0.7863], ["Rh", "1b", 0.0252, 0.5, 0.2868]], "relaxed_in": "r²SCAN", "starting_structure": "a calculated one from the Open Quantum Materials Database"}, "ground_state": {"method": "r²SCAN", "program": "dft", "energy_above_hull_meV_per_atom": 104, "magnetic_order": "ferrimagnetic"}, "notes_on_the_results": {"notes": ["By Löwdin's projections, Co1's d orbitals hold 7.92 electrons, and dxy + dx²−y² − (dxz + dyz)/2 − dz² is +0.03, with z along the axis of Vzz; Co2's d orbitals hold 7.92 electrons, and dxy + dx²−y² − (dxz + dyz)/2 − dz² is +0.04, with z along the axis of Vzz; Co3's d orbitals hold 7.91 electrons, and dxy + dx²−y² − (dxz + dyz)/2 − dz² is +0.03, with z along the axis of Vzz. These counts move charge from anions to cations, so they compare only between sites with like neighbours, and to about 0.03 electron. A positive imbalance makes Vzz more positive, but uneven p orbitals, which aren't counted, often outweigh it.", "At Zr1, Zr2, Zr3, Zr4 and Rh, a coarser mesh of k-points may change the gradient by up to a quarter, or by 0.04 × 10²¹ V/m² where it is small.", "Where the asymmetry is near 1, Vzz's sign and axis say little."]}, "run_times": {"this_property": ["r²SCAN single point with electric field gradients, 2 runs (8 atoms, spin-polarised): 3.6 min (1,386 k-points) and 9.9 min (2,912 k-points) on 16 vCPUs (AMD EPYC).", "r²SCAN single point (8 atoms, 640 k-points, spin-polarised): 2.9 min on 16 vCPUs (AMD EPYC).", "Together these used 4.4 vCPU-hours."]}}